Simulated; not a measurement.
{"material": "YCu₅ on GaSb(001)", "family": "metallic compounds on III–V and II–VI semiconductors", "design": {"semiconductor": "GaSb", "face": "(001)", "contact": "YCu5"}, "name": "YCu₅ on GaSb(001)", "semiconductor": "GaSb", "semiconductor_face": "(001)", "contact": "YCu5", "contact_structure": "relaxed from COD 2106139", "contact_space_group": "P6/mmm", "spin": "none, so any magnetic order is left out", "terminating_element": null, "segregated_element": null, "method": "Periodic cells of alternating semiconductor and contact, each with two interfaces and its own orientation of the contact, which takes the strain. The learned potential PET-MAD chose each cell's endings and arrangement. Our DFT code then relaxed all but the semiconductor's middle in r²SCAN (PAW, 480 eV). A barrier joins r²SCAN's Fermi level to the bulk's HSE06 band edges through the electrostatic potential in that middle, with spin–orbit coupling in the valence edge. It and the interface energy are means of the cell's two interfaces. The interface energy is against the bulk semiconductor and the strained contact, whose strain energy is the learned potential's, at the chemical potentials given, which are in the middle of any range that is left free, and against the pure element for any added atoms. That with no reservoir has each cell at the potentials that favour it least, of those that the two crystals allow. A relaxation has settled once its forces are under 0.12 eV/Å and the next step promises under 0.03 eV, or once they are under 0.35 eV/Å and two steps have gained under 0.03 eV.", "check_against_measurements": {"summary": "This method failed its comparison with measurements on such contacts. Against 47 published barriers of cleanly laid contacts on III–V crystals, nearly all pure metals and two on an antimony-covered face, it was 0.30 eV off (root mean square), and 0.19 eV too low on average. The difference between two contacts on one crystal was 0.22 eV off, which is worse than the 0.17 eV of predicting none, though the difference between two semiconductors under one metal did beat that. These compounds, the ordered alloys and interface energies are unchecked. So these values are this method's, and aren't known to be a real contact's.", "properties": {}}, "notes": ["every interface is clean and at 0 K; the search lets the outer 3 to 4 Å of each crystal mix, which for a reactive metal can take up most or all of the contact, as that may be only 11 Å thick", "the search is short and can miss the lowest arrangement, and the barriers have no image lowering or band bending", "the k-mesh is shifted to leave out the zone's centre, so states at a band's very edge aren't sampled; a negative barrier means that the Fermi level lies in the band, and its size is rough", "VASP supplied the band edges' small steps from the k-mesh to the true extrema, and the spin–orbit shift"], "caution": "Some of these results are doubtful; see the notes after them.", "electron_barrier_eV": 0.2, "hole_barrier_eV": 0.33, "hse06_band_gap_eV": 0.54, "interface_energy_J_per_m2": 0.02, "interface_energy_with_no_reservoir_J_per_m2": 0.49, "values_are": "means over the cells", "cells_without_a_result": 0, "barrier_standard_error_eV": 0.13, "barrier_standard_error_is": "from the difference between a cell's two interfaces", "chemical_potentials_against_the_elements_eV": {"Ga": -0.23, "Sb": -0.23, "Y": -0.6, "Cu": -0.12}, "cells": [{"contact_face": "(10-11)", "contact_strains_percent": [1.9, -6.4], "area_angstrom2": 56.4, "formula": "Cu42Ga21Sb24Y13", "electron_barrier_eV": 0.15, "hole_barrier_eV": 0.39, "interface_energy_J_per_m2": -0.12, "rough_electron_barriers_at_the_semiconductors_upper_and_lower_faces_from_the_field_in_its_middle_eV": [0.21, 0.08], "k_mesh": [6, 4, 1], "largest_force_eV_per_angstrom": 0.084, "relaxation_settled": true, "thickest_mixed_layer_angstrom": 1.2, "contact_atoms": 55, "contact_atoms_over_3.6_angstrom_from_the_semiconductors": 34, "structure_from_the_learned_potential": {"lattice_angstrom": [[4.336, 4.336, 0.0], [-8.672, 4.336, 0.0], [-3.014, 2.552, 37.893]], "species": ["Cu", "Cu", "Cu", "Cu", "Cu", "Cu", "Y", "Cu", "Cu", "Cu", "Y", "Cu", "Cu", "Sb", "Sb", "Y", "Sb", "Y", "Ga", "Ga", "Ga", "Sb", "Sb", "Sb", "Ga", "Ga", "Ga", "Sb", "Sb", "Sb", "Ga", "Ga", "Ga", "Sb", "Sb", "Sb", "Ga", "Ga", "Ga", "Sb", "Sb", "Sb", "Ga", "Ga", "Ga", "Sb", "Sb", "Sb", "Ga", "Ga", "Ga", "Sb", "Sb", "Sb", "Ga", "Ga", "Ga", "Sb", "Y", "Sb", "Y", "Sb", "Y", "Cu", "Cu", "Cu", "Cu", "Cu", "Cu", "Cu", "Cu", "Cu", "Y", "Cu", "Y", "Cu", "Cu", "Cu", "Cu", "Cu", "Cu", "Cu", "Y", "Y", "Cu", "Cu", "Cu", "Cu", "Cu", "Cu", "Cu", "Cu", "Cu", "Cu", "Y", "Y", "Cu", "Cu", "Cu", "Cu"], "cartesian_positions_angstrom": [[-7.188, 3.903, -14.786], [-2.788, 1.823, -14.866], [-1.924, 4.085, -14.433], [-6.24, 6.174, -14.373], [-1.012, 6.324, -13.889], [3.343, 4.036, -13.85], [0.638, 4.028, -13.203], [-3.57, 3.224, -12.995], [-5.694, 4.283, -12.882], [0.702, 0.97, -12.827], [-3.501, 6.44, -12.609], [-1.532, 1.888, -12.685], [-6.206, 6.532, -11.854], [-1.903, 4.24, -11.295], [2.378, 4.364, -10.497], [0.096, 6.537, -10.429], [-6.496, 4.288, -10.34], [0.08, 2.269, -10.102], [-4.008, 4.486, -8.732], [-4.266, 8.507, -8.522], [-0.08, 4.461, -8.35], [-4.334, 6.444, -6.936], [0.005, 2.136, -6.899], [0.001, 6.674, -6.907], [-2.168, 2.168, -5.366], [-2.168, 6.504, -5.366], [2.168, 2.168, -5.366], [-2.168, 4.336, -3.833], [-6.504, 4.336, -3.833], [2.168, 4.336, -3.833], [4.336, 4.336, -2.3], [0.0, 4.336, -2.3], [-4.336, 4.336, -2.3], [0.0, 2.168, -0.766], [0.0, 6.504, -0.766], [-4.336, 6.504, -0.766], [-2.168, 6.504, 0.766], [2.168, 2.168, 0.766], [-2.168, 2.168, 0.766], [-6.504, 4.336, 2.3], [2.168, 4.336, 2.3], [-2.168, 4.336, 2.3], [0.0, 4.336, 3.833], [-4.336, 4.336, 3.833], [0.0, 0.0, 3.833], [0.0, 6.504, 5.366], [-4.336, 6.504, 5.366], [0.0, 2.168, 5.366], [2.153, 2.112, 6.869], [-2.195, 2.286, 6.907], [-2.124, 6.544, 6.933], [2.188, 4.333, 8.289], [-6.424, 4.359, 8.539], [-2.263, 4.407, 8.57], [-4.339, 8.033, 9.728], [0.064, 3.957, 9.784], [-4.397, 5.482, 9.999], [0.337, 6.094, 11.561], [2.041, 3.323, 11.831], [0.07, 1.01, 11.956], [-1.718, 3.733, 12.058], [-4.264, 5.508, 12.767], [-6.315, 3.28, 12.923], [-1.932, 1.313, 13.798], [-4.703, 7.852, 13.926], [-0.1, 5.334, 13.983], [-3.479, 3.267, 14.406], [0.672, 1.323, 14.513], [1.588, 3.52, 14.812], [-2.561, 5.468, 14.847], [-3.102, 7.866, 15.843], [-0.944, 6.814, 15.873], [-5.281, 5.755, 15.842], [3.373, 4.583, 16.026], [-0.937, 3.458, 16.003], [1.188, 5.694, 16.052], [-3.548, 3.712, 16.937], [0.854, 1.442, 17.008], [-2.616, 5.902, 17.419], [1.702, 3.683, 17.502], [-6.038, 3.803, 17.876], [-1.69, 1.549, 18.019], [-4.266, 8.169, 18.959], [0.048, 6.056, 18.928], [-6.44, 6.039, 19.0], [-2.111, 3.874, 18.953], [-4.27, 4.973, 18.955], [0.063, 2.774, 19.013], [-2.51, 6.136, 20.009], [1.827, 4.006, 20.024], [-5.915, 4.033, 20.458], [-1.616, 1.894, 20.521], [-5.021, 6.249, 20.992], [-0.704, 4.121, 20.957], [1.051, 2.085, 22.044], [-3.26, 4.143, 22.019], [3.238, 4.24, 22.008], [-1.102, 6.383, 21.99], [-3.255, 7.522, 21.963], [1.06, 5.302, 22.009]]}, "structure_relaxed_in_r2scan": {"lattice_angstrom": [[4.336, 4.336, 0.0], [-8.672, 4.336, 0.0], [-3.056, 2.546, 37.901]], "species": ["Cu", "Cu", "Cu", "Cu", "Cu", "Cu", "Y", "Cu", "Cu", "Cu", "Y", "Cu", "Cu", "Sb", "Sb", "Y", "Sb", "Y", "Ga", "Ga", "Ga", "Sb", "Sb", "Sb", "Ga", "Ga", "Ga", "Sb", "Sb", "Sb", "Ga", "Ga", "Ga", "Sb", "Sb", "Sb", "Ga", "Ga", "Ga", "Sb", "Sb", "Sb", "Ga", "Ga", "Ga", "Sb", "Sb", "Sb", "Ga", "Ga", "Ga", "Sb", "Sb", "Sb", "Ga", "Ga", "Ga", "Sb", "Y", "Sb", "Y", "Sb", "Y", "Cu", "Cu", "Cu", "Cu", "Cu", "Cu", "Cu", "Cu", "Cu", "Y", "Cu", "Y", "Cu", "Cu", "Cu", "Cu", "Cu", "Cu", "Cu", "Y", "Y", "Cu", "Cu", "Cu", "Cu", "Cu", "Cu", "Cu", "Cu", "Cu", "Cu", "Y", "Y", "Cu", "Cu", "Cu", "Cu"], "cartesian_positions_angstrom": [[-7.154, 3.952, -14.836], [-2.769, 1.82, -14.901], [-1.878, 4.068, -14.435], [-6.192, 6.193, -14.367], [-0.989, 6.313, -13.907], [3.386, 4.057, -13.894], [0.707, 4.052, -13.185], [-3.559, 3.214, -13.015], [-5.661, 4.291, -12.91], [0.734, 0.99, -12.851], [-3.486, 6.478, -12.685], [-1.491, 1.908, -12.749], [-6.177, 6.562, -11.834], [-1.882, 4.273, -11.37], [2.289, 4.352, -10.365], [0.082, 6.549, -10.456], [-6.528, 4.302, -10.386], [0.031, 2.256, -10.142], [-4.008, 4.469, -8.71], [-4.254, 8.504, -8.502], [-0.094, 4.452, -8.318], [-4.335, 6.426, -6.928], [-0.002, 2.138, -6.9], [-0.007, 6.654, -6.89], [-2.168, 2.168, -5.366], [-2.168, 6.504, -5.366], [2.168, 2.168, -5.366], [-2.168, 4.336, -3.833], [-6.504, 4.336, -3.833], [2.168, 4.336, -3.833], [4.336, 4.336, -2.3], [0.0, 4.336, -2.3], [-4.336, 4.336, -2.3], [0.0, 2.168, -0.766], [0.0, 6.504, -0.766], [-4.336, 6.504, -0.766], [-2.168, 6.504, 0.766], [2.168, 2.168, 0.766], [-2.168, 2.168, 0.766], [-6.504, 4.336, 2.3], [2.168, 4.336, 2.3], [-2.168, 4.336, 2.3], [0.0, 4.336, 3.833], [-4.336, 4.336, 3.833], [0.0, 0.0, 3.833], [0.0, 6.504, 5.366], [-4.336, 6.504, 5.366], [0.0, 2.168, 5.366], [2.151, 2.131, 6.856], [-2.198, 2.283, 6.906], [-2.122, 6.538, 6.927], [2.174, 4.344, 8.281], [-6.435, 4.372, 8.5], [-2.26, 4.415, 8.555], [-4.35, 8.043, 9.706], [0.06, 3.924, 9.774], [-4.408, 5.503, 9.963], [0.346, 6.061, 11.546], [1.983, 3.286, 11.937], [0.042, 0.952, 11.961], [-1.744, 3.744, 12.059], [-4.242, 5.536, 12.751], [-6.274, 3.293, 12.929], [-1.918, 1.328, 13.842], [-4.678, 7.844, 13.943], [-0.058, 5.319, 13.978], [-3.445, 3.282, 14.432], [0.692, 1.326, 14.502], [1.623, 3.5, 14.873], [-2.536, 5.484, 14.839], [-3.097, 7.862, 15.861], [-0.927, 6.827, 15.866], [-5.257, 5.696, 15.879], [3.393, 4.59, 16.046], [-0.929, 3.465, 16.021], [1.196, 5.701, 16.067], [-3.526, 3.685, 16.97], [0.869, 1.452, 17.002], [-2.602, 5.881, 17.408], [1.712, 3.687, 17.508], [-6.041, 3.761, 17.903], [-1.688, 1.548, 18.02], [-4.28, 8.167, 18.939], [0.068, 6.041, 18.977], [-6.447, 6.022, 19.0], [-2.101, 3.879, 18.966], [-4.272, 4.974, 18.962], [0.066, 2.772, 19.02], [-2.499, 6.15, 19.98], [1.841, 3.996, 20.018], [-5.923, 4.035, 20.462], [-1.621, 1.882, 20.511], [-5.041, 6.261, 20.991], [-0.724, 4.099, 20.995], [1.035, 2.064, 22.013], [-3.273, 4.19, 22.044], [3.231, 4.233, 22.011], [-1.105, 6.379, 21.981], [-3.262, 7.487, 21.965], [1.058, 5.304, 22.0]]}}, {"contact_face": "(0001)", "contact_strains_percent": [4.2, 0.2], "area_angstrom2": 112.8, "formula": "Cu81Ga42Sb48Y24", "electron_barrier_eV": 0.26, "hole_barrier_eV": 0.28, "interface_energy_J_per_m2": 0.17, "rough_electron_barriers_at_the_semiconductors_upper_and_lower_faces_from_the_field_in_its_middle_eV": [0.51, 0.01], "depth_of_the_deepest_atom_whose_bonding_differs_from_the_bulks_angstrom": 4.6, "k_mesh": [4, 2, 1], "largest_force_eV_per_angstrom": 0.063, "relaxation_settled": true, "thickest_mixed_layer_angstrom": 2.7, "contact_atoms": 105, "contact_atoms_over_3.6_angstrom_from_the_semiconductors": 66, "structure_from_the_learned_potential": {"lattice_angstrom": [[-8.672, 0.0, 0.0], [-4.336, -13.008, 0.0], [-1.977, -0.302, 37.96]], "species": ["Cu", "Cu", "Cu", "Cu", "Cu", "Cu", "Cu", "Cu", "Cu", "Cu", "Cu", "Cu", "Cu", "Cu", "Cu", "Y", "Y", "Y", "Y", "Cu", "Cu", "Cu", "Cu", "Y", "Cu", "Cu", "Cu", "Cu", "Cu", "Sb", "Sb", "Sb", "Sb", "Sb", "Sb", "Y", "Y", "Ga", "Ga", "Ga", "Ga", "Ga", "Ga", "Sb", "Sb", "Sb", "Sb", "Sb", "Sb", "Ga", "Ga", "Ga", "Ga", "Ga", "Ga", "Sb", "Sb", "Sb", "Sb", "Sb", "Sb", "Ga", "Ga", "Ga", "Ga", "Ga", "Ga", "Sb", "Sb", "Sb", "Sb", "Sb", "Sb", "Ga", "Ga", "Ga", "Ga", "Ga", "Ga", "Sb", "Sb", "Sb", "Sb", "Sb", "Sb", "Ga", "Ga", "Ga", "Ga", "Ga", "Ga", "Sb", "Sb", "Sb", "Sb", "Sb", "Sb", "Ga", "Ga", "Ga", "Ga", "Ga", "Ga", "Sb", "Sb", "Sb", "Sb", "Sb", "Sb", "Ga", "Ga", "Ga", "Ga", "Ga", "Y", "Y", "Ga", "Sb", "Sb", "Sb", "Sb", "Sb", "Y", "Sb", "Cu", "Cu", "Cu", "Cu", "Y", "Cu", "Cu", "Cu", "Y", "Y", "Y", "Cu", "Cu", "Cu", "Cu", "Cu", "Cu", "Cu", "Cu", "Cu", "Cu", "Cu", "Cu", "Cu", "Cu", "Cu", "Y", "Y", "Y", "Y", "Y", "Cu", "Cu", "Cu", "Cu", "Cu", "Cu", "Cu", "Cu", "Cu", "Cu", "Cu", "Cu", "Cu", "Cu", "Cu", "Cu", "Cu", "Cu", "Cu", "Cu", "Cu", "Cu", "Cu", "Cu", "Cu", "Y", "Y", "Y", "Y", "Y", "Cu", "Cu", "Cu", "Cu", "Cu", "Cu", "Cu", "Cu", "Cu", "Cu"], "cartesian_positions_angstrom": [[-2.254, -6.15, -14.295], [-6.53, -6.141, -14.27], [-6.49, -8.811, -14.258], [-8.72, -4.847, -14.231], [-10.974, -8.838, -14.232], [-6.504, -11.346, -14.198], [-4.358, -12.663, -14.199], [-6.571, -3.521, -14.175], [-10.882, -11.368, -14.183], [-6.523, -0.961, -14.144], [-8.703, -10.202, -14.174], [-2.21, -3.551, -14.146], [-2.154, -1.001, -14.13], [-4.405, -7.444, -14.159], [-4.344, -2.23, -14.086], [-8.742, -7.693, -12.862], [-4.446, -4.79, -12.377], [-4.408, -9.829, -12.268], [-8.553, -12.739, -12.228], [-7.37, -5.049, -12.242], [-10.068, -5.116, -12.246], [-2.954, -7.256, -12.242], [-5.719, -12.474, -12.214], [-8.768, -2.405, -12.202], [-5.913, -7.265, -12.196], [-5.74, -2.214, -12.089], [-7.305, -10.202, -12.136], [-10.059, -10.201, -12.106], [-2.995, -2.325, -11.993], [-11.643, -12.608, -11.855], [-10.728, -8.466, -10.184], [-6.548, -8.682, -10.14], [-6.564, -3.691, -10.089], [-2.226, -4.08, -10.061], [-2.045, -0.608, -10.08], [-8.529, -6.188, -9.967], [-10.766, -11.282, -9.158], [-4.524, -0.406, -8.99], [-8.362, -0.292, -8.798], [-4.342, -8.671, -8.543], [-4.415, -4.278, -8.49], [-8.605, -8.803, -8.348], [-8.702, -3.964, -8.297], [-8.671, -6.484, -6.877], [-8.682, -1.958, -6.747], [-4.345, -6.493, -6.988], [-4.338, -2.143, -6.923], [-8.624, -11.064, -6.964], [-4.348, -10.906, -7.013], [-6.504, -10.84, -5.366], [-6.504, -6.504, -5.366], [-10.84, -10.84, -5.366], [-2.168, -6.504, -5.366], [-2.168, -2.168, -5.366], [-6.504, -2.168, -5.366], [-6.504, -8.672, -3.833], [-6.504, -4.336, -3.833], [-10.84, -8.672, -3.833], [-2.168, -4.336, -3.833], [-2.168, 0.0, -3.833], [-6.504, 0.0, -3.833], [0.0, 0.0, -2.3], [-4.336, -8.672, -2.3], [-4.336, 0.0, -2.3], [-8.672, -8.672, -2.3], [-8.672, -4.336, -2.3], [-4.336, -4.336, -2.3], [-4.336, -10.84, -0.766], [-4.336, -6.504, -0.766], [-8.672, -10.84, -0.766], [-8.672, -6.504, -0.766], [-8.672, -2.168, -0.766], [-4.336, -2.168, -0.766], [-6.504, -2.168, 0.766], [-10.84, -10.84, 0.766], [-2.168, -2.168, 0.766], [-6.504, -10.84, 0.766], [-6.504, -6.504, 0.766], [-2.168, -6.504, 0.766], [-6.504, 0.0, 2.3], [-10.84, -8.672, 2.3], [-2.168, 0.0, 2.3], [-6.504, -8.672, 2.3], [-6.504, -4.336, 2.3], [-2.168, -4.336, 2.3], [-4.336, -4.336, 3.833], [-4.336, 0.0, 3.833], [-8.672, -4.336, 3.833], [0.0, 0.0, 3.833], [-4.336, -8.672, 3.833], [-8.672, -8.672, 3.833], [-4.336, -2.168, 5.366], [-8.672, -10.84, 5.366], [-8.672, -2.168, 5.366], [-4.336, -10.84, 5.366], [-4.336, -6.504, 5.366], [-8.672, -6.504, 5.366], [-2.142, -6.62, 6.931], [-2.173, -2.18, 6.886], [-6.529, -6.596, 6.934], [-6.5, -2.163, 6.888], [-10.866, -10.815, 6.919], [-6.484, -10.791, 6.908], [-6.195, -4.345, 8.341], [-2.344, -4.384, 8.354], [-6.528, -12.989, 8.388], [-10.828, -12.988, 8.439], [-6.562, -8.713, 8.597], [-10.844, -8.736, 8.605], [-8.584, -4.337, 9.465], [-8.709, -9.788, 9.977], [-8.654, -12.395, 9.91], [-4.365, -12.792, 9.891], [-4.371, -8.438, 10.164], [-6.275, -3.577, 11.284], [-2.226, -4.022, 11.322], [-4.452, -6.213, 11.453], [-4.74, -10.782, 11.532], [-8.311, -6.073, 11.637], [-8.787, -1.74, 11.721], [-4.1, -1.385, 11.774], [-9.378, -10.44, 13.304], [-6.477, -0.193, 13.617], [-4.549, -7.812, 13.675], [-5.049, -12.761, 13.633], [-3.49, -5.05, 13.697], [-12.044, -10.432, 13.702], [-9.388, -4.809, 13.734], [-10.179, -7.504, 13.69], [-7.804, -12.801, 13.743], [-5.052, -2.877, 13.802], [-7.706, -2.811, 13.813], [-6.402, -10.243, 14.058], [-6.51, -5.431, 14.174], [-2.104, -2.284, 14.201], [-2.025, -5.127, 15.765], [-4.16, -11.693, 15.744], [-8.502, -1.214, 15.763], [-6.362, -12.856, 15.756], [-10.677, -10.377, 15.757], [-4.291, -1.2, 15.785], [-8.555, -9.034, 15.77], [-6.375, -2.558, 15.812], [-8.542, -11.645, 15.786], [-6.36, -7.809, 15.828], [-4.203, -3.872, 15.857], [-8.557, -3.838, 15.864], [-8.561, -6.466, 15.871], [-4.169, -6.425, 15.875], [-4.175, -9.147, 15.888], [-10.689, -7.782, 17.72], [-6.347, -5.158, 17.896], [-2.032, -2.536, 17.928], [-10.689, -12.963, 17.732], [-6.334, -10.369, 17.833], [-9.294, -5.121, 17.819], [-4.941, -2.536, 17.798], [-4.939, -12.965, 17.773], [-9.258, -10.379, 17.786], [-4.907, -7.764, 17.821], [-3.422, -5.162, 17.812], [-7.792, -2.539, 17.803], [-7.772, -12.949, 17.768], [-12.09, -10.413, 17.781], [-7.783, -7.8, 17.771], [-4.195, -6.456, 19.795], [-8.52, -3.83, 19.816], [-4.19, -1.246, 19.793], [-4.177, -11.684, 19.774], [-8.523, -9.081, 19.775], [-8.524, -6.467, 19.754], [-4.19, -3.838, 19.792], [-8.512, -1.252, 19.792], [-8.518, -11.682, 19.789], [-4.186, -9.097, 19.784], [-2.023, -5.138, 19.802], [-6.354, -2.541, 19.799], [-6.354, -12.971, 19.794], [-10.689, -10.383, 19.772], [-6.363, -7.779, 19.766], [-10.702, -7.748, 21.547], [-6.358, -5.153, 21.723], [-1.998, -2.534, 21.844], [-10.686, -12.978, 21.762], [-6.352, -10.41, 21.762], [-9.256, -5.15, 21.764], [-4.936, -2.554, 21.81], [-4.898, -12.974, 21.78], [-9.286, -10.384, 21.767], [-4.968, -7.797, 21.76], [-3.459, -5.114, 21.771], [-7.74, -2.533, 21.827], [-7.79, -12.987, 21.802], [-12.098, -10.393, 21.787], [-7.77, -7.768, 21.757]]}, "structure_relaxed_in_r2scan": {"lattice_angstrom": [[-8.672, 0.0, 0.0], [-4.336, -13.008, 0.0], [-1.969, -0.293, 37.987]], "species": ["Cu", "Cu", "Cu", "Cu", "Cu", "Cu", "Cu", "Cu", "Cu", "Cu", "Cu", "Cu", "Cu", "Cu", "Cu", "Y", "Y", "Y", "Y", "Cu", "Cu", "Cu", "Cu", "Y", "Cu", "Cu", "Cu", "Cu", "Cu", "Sb", "Sb", "Sb", "Sb", "Sb", "Sb", "Y", "Y", "Ga", "Ga", "Ga", "Ga", "Ga", "Ga", "Sb", "Sb", "Sb", "Sb", "Sb", "Sb", "Ga", "Ga", "Ga", "Ga", "Ga", "Ga", "Sb", "Sb", "Sb", "Sb", "Sb", "Sb", "Ga", "Ga", "Ga", "Ga", "Ga", "Ga", "Sb", "Sb", "Sb", "Sb", "Sb", "Sb", "Ga", "Ga", "Ga", "Ga", "Ga", "Ga", "Sb", "Sb", "Sb", "Sb", "Sb", "Sb", "Ga", "Ga", "Ga", "Ga", "Ga", "Ga", "Sb", "Sb", "Sb", "Sb", "Sb", "Sb", "Ga", "Ga", "Ga", "Ga", "Ga", "Ga", "Sb", "Sb", "Sb", "Sb", "Sb", "Sb", "Ga", "Ga", "Ga", "Ga", "Ga", "Y", "Y", "Ga", "Sb", "Sb", "Sb", "Sb", "Sb", "Y", "Sb", "Cu", "Cu", "Cu", "Cu", "Y", "Cu", "Cu", "Cu", "Y", "Y", "Y", "Cu", "Cu", "Cu", "Cu", "Cu", "Cu", "Cu", "Cu", "Cu", "Cu", "Cu", "Cu", "Cu", "Cu", "Cu", "Y", "Y", "Y", "Y", "Y", "Cu", "Cu", "Cu", "Cu", "Cu", "Cu", "Cu", "Cu", "Cu", "Cu", "Cu", "Cu", "Cu", "Cu", "Cu", "Cu", "Cu", "Cu", "Cu", "Cu", "Cu", "Cu", "Cu", "Cu", "Cu", "Y", "Y", "Y", "Y", "Y", "Cu", "Cu", "Cu", "Cu", "Cu", "Cu", "Cu", "Cu", "Cu", "Cu"], "cartesian_positions_angstrom": [[-2.275, -6.135, -14.305], [-6.533, -6.131, -14.256], [-6.503, -8.802, -14.261], [-8.73, -4.836, -14.247], [-10.968, -8.822, -14.25], [-6.515, -11.354, -14.214], [-4.357, -12.685, -14.216], [-6.571, -3.518, -14.201], [-10.89, -11.362, -14.181], [-6.518, -0.946, -14.161], [-8.711, -10.188, -14.186], [-2.221, -3.553, -14.159], [-2.161, -0.996, -14.15], [-4.421, -7.435, -14.155], [-4.34, -2.221, -14.114], [-8.738, -7.642, -12.892], [-4.451, -4.806, -12.397], [-4.398, -9.821, -12.338], [-8.55, -12.714, -12.285], [-7.362, -5.011, -12.24], [-10.076, -5.106, -12.239], [-2.941, -7.251, -12.25], [-5.705, -12.457, -12.202], [-8.768, -2.409, -12.26], [-5.96, -7.253, -12.15], [-5.748, -2.221, -12.134], [-7.294, -10.178, -12.155], [-10.055, -10.161, -12.103], [-3.001, -2.326, -12.01], [-11.641, -12.594, -11.861], [-10.744, -8.438, -10.166], [-6.545, -8.743, -10.116], [-6.596, -3.598, -10.086], [-2.189, -4.054, -10.066], [-2.034, -0.635, -10.082], [-8.434, -6.204, -9.985], [-10.771, -11.273, -9.171], [-4.526, -0.397, -8.982], [-8.299, -0.361, -8.818], [-4.34, -8.688, -8.497], [-4.431, -4.295, -8.524], [-8.625, -8.81, -8.317], [-8.7, -4.028, -8.253], [-8.673, -6.528, -6.856], [-8.684, -1.973, -6.752], [-4.347, -6.493, -6.981], [-4.334, -2.153, -6.947], [-8.644, -11.069, -6.935], [-4.334, -10.927, -6.979], [-6.504, -10.84, -5.366], [-6.504, -6.504, -5.366], [-10.84, -10.84, -5.366], [-2.168, -6.504, -5.366], [-2.168, -2.168, -5.366], [-6.504, -2.168, -5.366], [-6.504, -8.672, -3.833], [-6.504, -4.336, -3.833], [-10.84, -8.672, -3.833], [-2.168, -4.336, -3.833], [-2.168, 0.0, -3.833], [-6.504, 0.0, -3.833], [0.0, 0.0, -2.3], [-4.336, -8.672, -2.3], [-4.336, 0.0, -2.3], [-8.672, -8.672, -2.3], [-8.672, -4.336, -2.3], [-4.336, -4.336, -2.3], [-4.336, -10.84, -0.766], [-4.336, -6.504, -0.766], [-8.672, -10.84, -0.766], [-8.672, -6.504, -0.766], [-8.672, -2.168, -0.766], [-4.336, -2.168, -0.766], [-6.504, -2.168, 0.766], [-10.84, -10.84, 0.766], [-2.168, -2.168, 0.766], [-6.504, -10.84, 0.766], [-6.504, -6.504, 0.766], [-2.168, -6.504, 0.766], [-6.504, 0.0, 2.3], [-10.84, -8.672, 2.3], [-2.168, 0.0, 2.3], [-6.504, -8.672, 2.3], [-6.504, -4.336, 2.3], [-2.168, -4.336, 2.3], [-4.336, -4.336, 3.833], [-4.336, 0.0, 3.833], [-8.672, -4.336, 3.833], [0.0, 0.0, 3.833], [-4.336, -8.672, 3.833], [-8.672, -8.672, 3.833], [-4.336, -2.168, 5.366], [-8.672, -10.84, 5.366], [-8.672, -2.168, 5.366], [-4.336, -10.84, 5.366], [-4.336, -6.504, 5.366], [-8.672, -6.504, 5.366], [-2.137, -6.614, 6.928], [-2.168, -2.189, 6.885], [-6.533, -6.587, 6.93], [-6.504, -2.169, 6.894], [-10.865, -10.814, 6.914], [-6.482, -10.79, 6.901], [-6.204, -4.353, 8.349], [-2.348, -4.388, 8.355], [-6.512, -12.995, 8.365], [-10.827, -12.988, 8.43], [-6.532, -8.705, 8.58], [-10.861, -8.729, 8.59], [-8.595, -4.332, 9.48], [-8.695, -9.83, 9.817], [-8.636, -12.419, 9.874], [-4.359, -12.797, 9.895], [-4.358, -8.424, 10.197], [-6.279, -3.568, 11.283], [-2.25, -4.019, 11.326], [-4.452, -6.186, 11.486], [-4.765, -10.776, 11.531], [-8.285, -6.068, 11.645], [-8.792, -1.744, 11.712], [-4.11, -1.385, 11.775], [-9.392, -10.463, 13.337], [-6.482, -0.21, 13.696], [-4.565, -7.792, 13.675], [-5.047, -12.772, 13.648], [-3.47, -5.037, 13.708], [-12.067, -10.438, 13.715], [-9.387, -4.816, 13.725], [-10.184, -7.5, 13.68], [-7.812, -12.816, 13.747], [-5.057, -2.855, 13.824], [-7.721, -2.81, 13.82], [-6.411, -10.255, 14.063], [-6.507, -5.379, 14.212], [-2.087, -2.306, 14.207], [-2.024, -5.143, 15.767], [-4.17, -11.698, 15.774], [-8.516, -1.222, 15.785], [-6.374, -12.871, 15.767], [-10.682, -10.384, 15.764], [-4.278, -1.207, 15.805], [-8.562, -9.035, 15.78], [-6.387, -2.544, 15.833], [-8.551, -11.653, 15.798], [-6.366, -7.804, 15.849], [-4.191, -3.864, 15.855], [-8.574, -3.846, 15.858], [-8.579, -6.472, 15.872], [-4.185, -6.424, 15.884], [-4.197, -9.155, 15.876], [-10.691, -7.746, 17.737], [-6.342, -5.166, 17.917], [-2.04, -2.529, 17.896], [-10.701, -12.984, 17.737], [-6.34, -10.367, 17.849], [-9.271, -5.11, 17.83], [-4.929, -2.552, 17.808], [-4.949, -12.971, 17.796], [-9.26, -10.374, 17.794], [-4.9, -7.781, 17.829], [-3.433, -5.146, 17.814], [-7.816, -2.569, 17.814], [-7.785, -12.947, 17.789], [-12.094, -10.389, 17.784], [-7.8, -7.794, 17.788], [-4.197, -6.455, 19.798], [-8.528, -3.836, 19.835], [-4.189, -1.245, 19.8], [-4.166, -11.684, 19.776], [-8.522, -9.079, 19.789], [-8.522, -6.465, 19.762], [-4.194, -3.841, 19.798], [-8.514, -1.257, 19.803], [-8.522, -11.677, 19.801], [-4.186, -9.093, 19.8], [-2.024, -5.14, 19.809], [-6.358, -2.54, 19.801], [-6.358, -12.972, 19.812], [-10.694, -10.376, 19.779], [-6.371, -7.774, 19.782], [-10.713, -7.773, 21.567], [-6.365, -5.136, 21.75], [-1.993, -2.549, 21.844], [-10.682, -12.983, 21.772], [-6.358, -10.368, 21.768], [-9.248, -5.174, 21.774], [-4.92, -2.561, 21.81], [-4.892, -12.957, 21.79], [-9.279, -10.382, 21.778], [-4.958, -7.775, 21.77], [-3.471, -5.12, 21.775], [-7.746, -2.532, 21.831], [-7.795, -12.974, 21.816], [-12.112, -10.4, 21.796], [-7.799, -7.743, 21.778]]}}], "notes_on_the_results": {"notes": ["in cells 1 and 2 the two interfaces together are rich in the semiconductor's anions, as the search could choose among a face's endings and add atoms; a real contact with fewer to draw on could have another barrier", "at electron barriers under 0.20 eV the Fermi level is inside r²SCAN's own conduction band, whose electrons may hold the barrier up", "in 1 of its 2 cells the two crystals have mixed, so the interface isn't abrupt: the barrier there is that of the mixed layer found, and not of the contact's own crystal and face, and the interface energy includes the heat of that reaction, as far as this thin cell and short search let it go", "the search could add or remove atoms at the chemical potentials given, as if from a reservoir, and the interface energy includes what that gained; had the two crystals been their only source, with pure elements left over, the same cells would give 0.49 J/m², or less if those elements reacted in turn", "the calculated gap is 0.2 to 0.4 eV narrower than the measured one"]}, "run_times": ["structure search with the learned potential PET-MAD, 2 runs (100 to 195 atoms): 736 to 1,726 s each on 16 vCPUs (AMD EPYC).", "r²SCAN relaxation in our DFT code (100 atoms): 85 s on 16 vCPUs (AMD EPYC).", "r²SCAN single point in our DFT code (100 atoms): 1,169 s on 16 vCPUs (AMD EPYC).", "r²SCAN relaxation in our DFT code (195 atoms): 379 s on 60 vCPUs (Intel Xeon).", "r²SCAN single point in our DFT code (195 atoms): 159 s on 60 vCPUs (AMD EPYC)."]}